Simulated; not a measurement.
{"formula": "Zn(NH3)CO3", "space_group": "Pna2_1", "property": "large polarons", "method": {"name": "r²SCAN+rVV10, by Fröhlich's model and Feynman's solution of it, from the band masses, the Born charges and the vibrations at Γ, with the response to a field in r²SCAN", "program": "dft", "known_error": "In our tests on six simple semiconductors and halides, the electrons' coupling lay within 20% of the value that follows from measurements in five (listed by Devreese, arXiv:cond-mat/0004497) and was half of it in CuCl (whose measured phonon we took from memory), and holes, edges of d or f bands and compounds of Pb, Bi or Po weren't tested."}, "notes": ["Masses are in electron masses, at the polar phonons' energy from each band edge, and α is the Fröhlich coupling. The model leaves out short-range forces, which can trap a carrier whatever its α.", "The remaining notes are on the crystal's structure and ground state.", "The gap in r²SCAN+rVV10 is typically 20 to 30% too narrow, by our tests."], "caution": "Some of these results are doubtful; see the notes after them.", "structure": {"cell": {"a": 9.197, "b": 7.543, "c": 5.256}, "sites": [["Zn", "4a", 0.1425, 0.1826, 0], ["C", "4a", 0.122, 0.8617, 0.2579], ["O", "4a", -0.0148, 0.8935, 0.2242], ["O", "4a", 0.1606, 0.7189, 0.3733], ["O", "4a", 0.2181, 0.9688, 0.1746], ["N", "4a", 0.0606, 0.3456, 0.2606], ["H", "4a", 0.0447, 0.6303, 0.7114], ["H", "4a", 0.0611, 0.2818, 0.4321], ["H", "4a", 0.1099, 0.4656, 0.2863]], "relaxed_in": "r²SCAN+rVV10", "starting_structure": "a calculated one from the Materials Project"}, "values": {"electron_frohlich_coupling": 2.81, "electron_polaron_binding_meV": 148, "electron_polaron_mass_m_e": 1.1, "hole_frohlich_coupling": 7.13, "hole_polaron_binding_meV": null, "hole_polaron_mass_m_e": null, "mean_longitudinal_polar_phonon_meV": 51}, "ground_state": {"method": "r²SCAN+rVV10", "program": "dft", "energy_above_hull_meV_per_atom": 3, "magnetic_order": "none"}, "notes_on_the_results": {"notes": ["ε∞ is 2.45 and ε₀ is 4.77, and 1/ε∞ − 1/ε₀, as a mean over directions, is 0.198. The longitudinal polar modes that screen most lie between 16 and 190 meV. One mean stands for them only roughly.", "Electrons, at Γ: the conductivity mass is 0.61, and α uses ⟨√m⟩² = 0.61. Summed over the polar modes, α is 2.81, and with a mean phonon of 51 meV the length √(ħ/2mω) is 11.1 Å. The polaron is bound by 148 meV, and its mass is 1.1.", "Holes, at Γ: the conductivity mass is 3.8, and α uses ⟨√m⟩² = 3.9. Summed over the polar modes, α is 7.13, and with a mean phonon of 51 meV the length √(ħ/2mω) is 4.4 Å. The polaron is bound by 420 meV, and its mass is 74. The polaron's binding and mass count as no value, since so strongly coupled a carrier may well trap itself and hop, which a large polaron's model doesn't describe.", "The remaining notes are on the crystal's structure and ground state.", "The crystal's relaxation moved far from the starting structure."]}, "run_times": {"this_property": ["r²SCAN+rVV10 finite-difference Γ-point phonons with their ground state (36 atoms, 45 k-points): 9.4 min on 16 vCPUs (Intel Xeon).", "r²SCAN DFPT permittivity and Born charges with their ground state (36 atoms, 45 k-points, further k-points of its own for the field's response): 19 s on 16 vCPUs (Intel Xeon).", "r²SCAN+rVV10 single point with band energies (36 atoms, 45 k-points, bands at 56 k-points): 21 s on 16 vCPUs (Intel Xeon).", "Together these used 2.7 vCPU-hours."]}}